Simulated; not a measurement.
{"material": "amorphous B₂O₃ on InP", "family": "amorphous insulators on silicon, germanium and other cubic channels", "design": {"channel": "InP", "host": "B", "guest": null, "share": 0.3, "nitrogen": 0}, "what": "one periodic stack of amorphous B₂O₃ and InP(001), with two interfaces", "formula": "In48B72O120P40", "method": "A stack is periodic, with two abrupt interfaces on InP(001), and has no native oxide, interlayer, hydrogen or fixed charge. Both of the channel's faces end in In. The insulator has just enough extra anions to take the electrons of the faces' cut bonds. The insulator was melted and quenched between the faces by the learned potential PET-MAD, with every mass set to 25 u, under restraints that keep the channel whole, its back bonds free of anions, the anions apart and the film unpolarised. Then r²SCAN relaxed it for up to about eight steps at one k-point, with the channel's inner planes held, and lined up the two sides by the potentials at their atoms. The insulator's edges are medians over 6 cells of the glass alone, which PET-MAD quenched and r²SCAN relaxed. They are from PBE0 with 1/ε∞ of exact exchange, in one snapshot of PET-MAD's zero-point and 300 K vibrations. The channel's edges are HSE06's at r²SCAN's lattice, with the valence edge raised as spin–orbit coupling raises r²SCAN's. The code is our DFT code, but for the channel's lattice and spin–orbit shift and the glass's ε∞, which are VASP's.", "check_against_measurements": {"summary": "This method failed its check, against internal photoemission from one group on 12 channels and photoemission from seven groups on silicon. Between channels, a change in the insulator's conduction edge over the channel's valence edge was 0.68 eV off (root mean square), where 0.5 was allowed and predicting no change gives 0.70. A change of insulator was 0.69 eV off for electrons, against 0.64, and 0.87 for holes, against 0.92. Without silica, both were about twice as far off as predicting no change. Against internal photoemission, the conduction edges of insulators other than silica lay 0.5 eV too low on silicon, on average, and 0.5 eV too high on germanium. Barriers for holes were 0.7 eV too high on average, and Al₂O₃'s and HfO₂'s on silicon 0.9 to 2.3 eV too high. Nine of the alloy channels weren't compared, SiGe among them. The channel's gap, which the barrier for electrons subtracts, is unchecked, as are the density, the permittivity and the bonds.", "properties": {}}, "caveats": ["The potential feels no long-range field, and it sets where the ions near the interface end up, and so the interface's dipole. Melting eight pairs again in r²SCAN moved their mean barriers by up to 0.7 eV, and the standard errors leave that out.", "A stack has a gap if r²SCAN gives it over 0.3 eV at its one k-point. The others are averaged in, and the mean is unsound if they are the majority.", "By our own rule, a cell is partly crystallised if its cations' strongest Bragg peak is over half a perfect crystal's. Glassy ones have 0.15 to 0.4 of it, and some lie between.", "The hybrid's gaps of these glasses can miss those of real films by about 2 eV either way. Silica's is 9.9 eV against a measured 8.9 (Afanas'ev and Stesmans, 2000)."], "this_stack": {"electron_barrier_ev": 4.554, "hole_barrier_ev": 4.501, "r2scan_gap_at_one_k_point_ev": 1.939}, "mean_of_all_stacks": {"electron_barrier_ev": 5.051, "hole_barrier_ev": 4.004, "percent_with_a_gap": 100.0}, "partly_crystallised": false, "strongest_bragg_peak_of_the_cations": 0.138, "mean_atom_of_the_channel_faces": {"bonds_to_insulator_anions": 2.562, "bonds_to_insulator_cations": 0.062, "bonds_along_the_face": 0.0, "share_with_under_four_bonds": 0.0}, "largest_force_left_ev_angstrom": 0.134, "quench_ps": 14.1, "structure_from_learned_potential": {"lattice_angstrom": [[11.81, 0.0, 0.0], [0.0, 11.81, 0.0], [0.0, 0.0, 36.073]], "sites_fractional": [["In", 0.9713, 0.987, 0.3978], ["In", 0.272, 0.2761, 0.4145], ["In", 0.008, 0.4972, 0.3999], ["In", 0.2263, 0.7539, 0.4188], ["In", 0.5227, 0.0135, 0.4086], ["In", 0.7459, 0.2636, 0.4087], ["In", 0.4959, 0.4819, 0.4022], ["In", 0.7387, 0.727, 0.4128], ["P", 0.1348, 0.363, 0.3652], ["P", 0.376, 0.1254, 0.3718], ["P", 0.1252, 0.8703, 0.3674], ["P", 0.3656, 0.6289, 0.3717], ["P", 0.6279, 0.3716, 0.3621], ["P", 0.8626, 0.1328, 0.3651], ["P", 0.6254, 0.8632, 0.3702], ["P", 0.872, 0.6244, 0.3671], ["In", 0.9995, 0.2484, 0.3263], ["In", 0.2528, 0.0013, 0.3287], ["In", 0.9988, 0.7483, 0.3265], ["In", 0.2517, 0.5018, 0.3274], ["In", 0.495, 0.2437, 0.3267], ["In", 0.7437, 0.9931, 0.3273], ["In", 0.4952, 0.7461, 0.3288], ["In", 0.7522, 0.5017, 0.3254], ["P", 0.125, 0.125, 0.2865], ["P", 0.375, 0.375, 0.2865], ["P", 0.125, 0.625, 0.2865], ["P", 0.375, 0.875, 0.2865], ["P", 0.625, 0.125, 0.2865], ["P", 0.875, 0.375, 0.2865], ["P", 0.625, 0.625, 0.2865], ["P", 0.875, 0.875, 0.2865], ["In", 0.0, 0.0, 0.2455], ["In", 0.25, 0.25, 0.2455], ["In", 0.0, 0.5, 0.2455], ["In", 0.25, 0.75, 0.2455], ["In", 0.5, 0.0, 0.2455], ["In", 0.75, 0.25, 0.2455], ["In", 0.5, 0.5, 0.2455], ["In", 0.75, 0.75, 0.2455], ["P", 0.125, 0.375, 0.2046], ["P", 0.375, 0.125, 0.2046], ["P", 0.125, 0.875, 0.2046], ["P", 0.375, 0.625, 0.2046], ["P", 0.625, 0.375, 0.2046], ["P", 0.875, 0.125, 0.2046], ["P", 0.625, 0.875, 0.2046], ["P", 0.875, 0.625, 0.2046], ["In", 0.0, 0.25, 0.1637], ["In", 0.25, 0.0, 0.1637], ["In", 0.0, 0.75, 0.1637], ["In", 0.25, 0.5, 0.1637], ["In", 0.5, 0.25, 0.1637], ["In", 0.75, 0.0, 0.1637], ["In", 0.5, 0.75, 0.1637], ["In", 0.75, 0.5, 0.1637], ["P", 0.125, 0.125, 0.1228], ["P", 0.375, 0.375, 0.1228], ["P", 0.125, 0.625, 0.1228], ["P", 0.375, 0.875, 0.1228], ["P", 0.625, 0.125, 0.1228], ["P", 0.875, 0.375, 0.1228], ["P", 0.625, 0.625, 0.1228], ["P", 0.875, 0.875, 0.1228], ["In", 0.0016, 0.9994, 0.082], ["In", 0.2522, 0.2492, 0.0808], ["In", 0.0032, 0.4937, 0.0821], ["In", 0.2523, 0.7482, 0.0837], ["In", 0.5089, 0.9948, 0.0812], ["In", 0.7534, 0.2458, 0.0815], ["In", 0.4963, 0.5009, 0.0823], ["In", 0.7468, 0.7544, 0.0824], ["P", 0.1213, 0.3664, 0.0404], ["P", 0.3848, 0.1254, 0.0403], ["P", 0.1278, 0.869, 0.0431], ["P", 0.3716, 0.625, 0.0422], ["P", 0.6234, 0.3749, 0.0427], ["P", 0.878, 0.1191, 0.0404], ["P", 0.6453, 0.8865, 0.0392], ["P", 0.8771, 0.6265, 0.0438], ["In", 0.0005, 0.2392, 0.996], ["In", 0.2653, 0.9842, 0.0056], ["In", 0.0204, 0.725, 0.0036], ["In", 0.2277, 0.512, 0.0024], ["In", 0.5328, 0.2296, 0.0011], ["In", 0.8211, 0.9877, 0.9858], ["In", 0.5066, 0.7558, 0.0101], ["In", 0.7501, 0.5049, 0.0056], ["O", 0.1402, 0.9763, 0.5951], ["O", 0.1979, 0.3673, 0.6976], ["B", 0.4125, 0.0416, 0.8344], ["O", 0.3447, 0.4695, 0.8096], ["B", 0.195, 0.4876, 0.5465], ["O", 0.4629, 0.5542, 0.6728], ["O", 0.0474, 0.0164, 0.4544], ["O", 0.8613, 0.2982, 0.9221], ["O", 0.9574, 0.0828, 0.9611], ["O", 0.6559, 0.1187, 0.431], ["O", 0.0227, 0.464, 0.6949], ["O", 0.2222, 0.7237, 0.5715], ["O", 0.421, 0.9787, 0.866], ["B", 0.5406, 0.8764, 0.7656], ["B", 0.2596, 0.8901, 0.7205], ["O", 0.8095, 0.3804, 0.5066], ["O", 0.279, 0.9196, 0.6845], ["B", 0.6118, 0.0194, 0.9569], ["B", 0.383, 0.3679, 0.9491], ["B", 0.7876, 0.1048, 0.5171], ["B", 0.8306, 0.368, 0.6249], ["B", 0.8441, 0.9443, 0.6924], ["B", 0.3245, 0.1371, 0.6165], ["O", 0.9944, 0.5083, 0.8421], ["O", 0.6059, 0.8357, 0.7369], ["B", 0.4794, 0.2889, 0.4647], ["O", 0.4847, 0.5828, 0.4786], ["B", 0.8769, 0.9487, 0.5551], ["B", 0.7646, 0.8086, 0.5885], ["B", 0.9735, 0.3128, 0.4469], ["O", 0.1864, 0.1679, 0.4499], ["O", 0.5748, 0.5158, 0.6216], ["O", 0.844, 0.5342, 0.7061], ["B", 0.5668, 0.5284, 0.6589], ["B", 0.9156, 0.4792, 0.6818], ["O", 0.2675, 0.4365, 0.4392], ["B", 0.0499, 0.6568, 0.758], ["B", 0.4989, 0.7316, 0.5325], ["B", 0.7293, 0.5479, 0.7076], ["O", 0.3428, 0.2754, 0.5442], ["O", 0.2175, 0.1595, 0.6043], ["O", 0.1397, 0.465, 0.5781], ["B", 0.9984, 0.8516, 0.9365], ["B", 0.3572, 0.5259, 0.8415], ["O", 0.903, 0.357, 0.4209], ["O", 0.454, 0.9462, 0.7566], ["B", 0.4049, 0.6562, 0.4662], ["B", 0.6174, 0.7603, 0.8178], ["O", 0.9117, 0.5271, 0.9031], ["O", 0.502, 0.0024, 0.944], ["O", 0.9999, 0.6183, 0.7894], ["O", 0.6938, 0.1229, 0.4963], ["B", 0.0907, 0.9052, 0.4622], ["O", 0.151, 0.6131, 0.747], ["B", 0.6235, 0.1403, 0.4675], ["O", 0.3381, 0.0128, 0.807], ["O", 0.7616, 0.6405, 0.8782], ["B", 0.4389, 0.3274, 0.5287], ["B", 0.2275, 0.5384, 0.4437], ["B", 0.1189, 0.4234, 0.6782], ["O", 0.8556, 0.1913, 0.5288], ["O", 0.4126, 0.2049, 0.6053], ["O", 0.7465, 0.742, 0.5583], ["O", 0.2599, 0.9703, 0.7487], ["B", 0.0663, 0.7412, 0.8807], ["O", 0.0539, 0.0902, 0.7154], ["O", 0.9963, 0.2009, 0.6641], ["O", 0.2771, 0.6037, 0.8516], ["B", 0.1344, 0.5091, 0.6133], ["O", 0.4647, 0.7145, 0.7145], ["O", 0.129, 0.6247, 0.9766], ["B", 0.2219, 0.3257, 0.7319], ["B", 0.0629, 0.0353, 0.9575], ["O", 0.4271, 0.7653, 0.4552], ["B", 0.4119, 0.6254, 0.6969], ["O", 0.3637, 0.4174, 0.9809], ["B", 0.1594, 0.1399, 0.7158], ["B", 0.0072, 0.6126, 0.8266], ["O", 0.7151, 0.7728, 0.621], ["O", 0.1522, 0.0835, 0.9756], ["O", 0.8137, 0.7426, 0.7609], ["O", 0.4893, 0.311, 0.9447], ["O", 0.5222, 0.9418, 0.4598], ["O", 0.9918, 0.9416, 0.5528], ["B", 0.351, 0.9777, 0.7718], ["B", 0.0614, 0.9036, 0.5808], ["B", 0.8971, 0.7876, 0.7395], ["O", 0.8248, 0.9057, 0.5862], ["B", 0.4589, 0.2462, 0.824], ["O", 0.684, 0.6005, 0.7382], ["B", 0.7209, 0.4091, 0.4838], ["B", 0.5964, 0.5647, 0.4675], ["B", 0.6706, 0.4843, 0.6025], ["O", 0.6657, 0.6753, 0.7981], ["B", 0.1322, 0.712, 0.595], ["O", 0.4532, 0.3198, 0.4288], ["O", 0.3933, 0.8739, 0.9806], ["O", 0.2926, 0.5519, 0.5446], ["O", 0.4463, 0.5063, 0.8656], ["O", 0.18, 0.7434, 0.8865], ["O", 0.0194, 0.1344, 0.6023], ["B", 0.6619, 0.6991, 0.8833], ["O", 0.5117, 0.3253, 0.5594], ["O", 0.7653, 0.8988, 0.6693], ["O", 0.3837, 0.7289, 0.5356], ["O", 0.0767, 0.9374, 0.9365], ["O", 0.6688, 0.5126, 0.4911], ["O", 0.2838, 0.3911, 0.7551], ["O", 0.8491, 0.366, 0.9842], ["O", 0.6831, 0.3447, 0.4557], ["B", 0.5642, 0.77, 0.7086], ["O", 0.0002, 0.7379, 0.7364], ["O", 0.5185, 0.3247, 0.8447], ["O", 0.0378, 0.3896, 0.466], ["O", 0.7651, 0.588, 0.9419], ["B", 0.9728, 0.4681, 0.8763], ["O", 0.0533, 0.7959, 0.5946], ["O", 0.6613, 0.5076, 0.6803], ["O", 0.5912, 0.4143, 0.8973], ["B", 0.8011, 0.3338, 0.9515], ["O", 0.3965, 0.277, 0.7939], ["O", 0.8384, 0.7152, 0.4597], ["B", 0.5904, 0.3546, 0.9288], ["O", 0.0088, 0.8248, 0.4692], ["O", 0.3518, 0.7893, 0.8564], ["O", 0.2357, 0.1183, 0.688], ["O", 0.8835, 0.2711, 0.6139], ["O", 0.3043, 0.3633, 0.9208], ["O", 0.694, 0.9416, 0.9507], ["O", 0.639, 0.115, 0.9766], ["O", 0.8817, 0.0496, 0.6827], ["O", 0.1993, 0.8795, 0.4577], ["B", 0.3014, 0.6647, 0.552], ["O", 0.9925, 0.7762, 0.9079], ["O", 0.9279, 0.8364, 0.9671], ["O", 0.883, 0.4449, 0.6475], ["O", 0.2384, 0.7829, 0.7308], ["B", 0.4191, 0.2649, 0.574], ["B", 0.9045, 0.8058, 0.4527], ["B", 0.5154, 0.4141, 0.8674], ["B", 0.6624, 0.6456, 0.9471], ["B", 0.4982, 0.8422, 0.4744], ["O", 0.7141, 0.5516, 0.5755], ["B", 0.8802, 0.3007, 0.5208], ["O", 0.3009, 0.6062, 0.7049], ["O", 0.8128, 0.9973, 0.528], ["O", 0.1384, 0.434, 0.6411], ["O", 0.5455, 0.8048, 0.5072], ["B", 0.723, 0.6741, 0.7647], ["O", 0.9913, 0.3339, 0.5276], ["O", 0.0138, 0.3657, 0.8861], ["B", 0.9796, 0.3193, 0.9195], ["O", 0.5151, 0.1809, 0.4736], ["O", 0.8844, 0.89, 0.7226], ["O", 0.2743, 0.2466, 0.8631], ["O", 0.6189, 0.6345, 0.9816], ["O", 0.119, 0.6229, 0.6189], ["O", 0.6131, 0.7013, 0.9183], ["B", 0.1259, 0.0904, 0.6006], ["O", 0.6825, 0.3416, 0.9507], ["B", 0.0598, 0.3902, 0.5039], ["O", 0.0227, 0.708, 0.8474], ["B", 0.3872, 0.8767, 0.8786], ["B", 0.9777, 0.1118, 0.6881], ["O", 0.3472, 0.049, 0.6399], ["O", 0.1533, 0.4505, 0.5133], ["O", 0.5615, 0.6623, 0.5542], ["O", 0.0544, 0.2998, 0.9461], ["O", 0.6203, 0.5909, 0.431], ["B", 0.2853, 0.301, 0.8916], ["O", 0.7266, 0.3865, 0.6107], ["O", 0.5638, 0.8513, 0.8018], ["O", 0.186, 0.2198, 0.7417], ["O", 0.4785, 0.1364, 0.8331], ["B", 0.7027, 0.8125, 0.6562], ["B", 0.4308, 0.9119, 0.9458], ["O", 0.3875, 0.8567, 0.9162], ["B", 0.3415, 0.3767, 0.787], ["O", 0.6189, 0.7583, 0.6757], ["O", 0.4548, 0.3604, 0.4935], ["B", 0.2306, 0.669, 0.7267], ["B", 0.6739, 0.6514, 0.5621], ["O", 0.1328, 0.5917, 0.4284], ["O", 0.9831, 0.1982, 0.4521], ["O", 0.61, 0.7562, 0.8558], ["B", 0.2709, 0.7111, 0.8652], ["O", 0.867, 0.8749, 0.4238], ["B", 0.286, 0.0283, 0.6712], ["B", 0.0816, 0.1318, 0.4536], ["O", 0.2933, 0.6269, 0.4607], ["B", 0.9671, 0.2042, 0.627], ["B", 0.8158, 0.5862, 0.9066]]}, "structure_after_r2scan": {"lattice_angstrom": [[11.81, 0.0, 0.0], [0.0, 11.81, 0.0], [0.0, 0.0, 36.073]], "sites_fractional": [["In", 0.9699, 0.9933, 0.3988], ["In", 0.2756, 0.2802, 0.4162], ["In", 0.0113, 0.5022, 0.4003], ["In", 0.2316, 0.7593, 0.4142], ["In", 0.5234, 0.0215, 0.4079], ["In", 0.7496, 0.2772, 0.4095], ["In", 0.4852, 0.4815, 0.4078], ["In", 0.7385, 0.7287, 0.4132], ["P", 0.1383, 0.366, 0.3664], ["P", 0.3735, 0.1286, 0.3715], ["P", 0.1206, 0.8765, 0.3663], ["P", 0.3708, 0.6356, 0.3711], ["P", 0.6202, 0.3787, 0.3646], ["P", 0.8624, 0.1397, 0.3661], ["P", 0.627, 0.8684, 0.371], ["P", 0.8708, 0.6245, 0.3676], ["In", 0.0028, 0.2508, 0.3267], ["In", 0.2535, 0.0033, 0.3281], ["In", 0.9975, 0.7482, 0.3265], ["In", 0.2549, 0.505, 0.3279], ["In", 0.4964, 0.2454, 0.3272], ["In", 0.7466, 0.9964, 0.3277], ["In", 0.4996, 0.7504, 0.3284], ["In", 0.7495, 0.5002, 0.3259], ["P", 0.125, 0.125, 0.2865], ["P", 0.375, 0.375, 0.2865], ["P", 0.125, 0.625, 0.2865], ["P", 0.375, 0.875, 0.2865], ["P", 0.625, 0.125, 0.2865], ["P", 0.875, 0.375, 0.2865], ["P", 0.625, 0.625, 0.2865], ["P", 0.875, 0.875, 0.2865], ["In", 0.0, 0.0, 0.2455], ["In", 0.25, 0.25, 0.2455], ["In", 0.0, 0.5, 0.2455], ["In", 0.25, 0.75, 0.2455], ["In", 0.5, 0.0, 0.2455], ["In", 0.75, 0.25, 0.2455], ["In", 0.5, 0.5, 0.2455], ["In", 0.75, 0.75, 0.2455], ["P", 0.125, 0.375, 0.2046], ["P", 0.375, 0.125, 0.2046], ["P", 0.125, 0.875, 0.2046], ["P", 0.375, 0.625, 0.2046], ["P", 0.625, 0.375, 0.2046], ["P", 0.875, 0.125, 0.2046], ["P", 0.625, 0.875, 0.2046], ["P", 0.875, 0.625, 0.2046], ["In", 0.0, 0.25, 0.1637], ["In", 0.25, 0.0, 0.1637], ["In", 0.0, 0.75, 0.1637], ["In", 0.25, 0.5, 0.1637], ["In", 0.5, 0.25, 0.1637], ["In", 0.75, 0.0, 0.1637], ["In", 0.5, 0.75, 0.1637], ["In", 0.75, 0.5, 0.1637], ["P", 0.125, 0.125, 0.1228], ["P", 0.375, 0.375, 0.1228], ["P", 0.125, 0.625, 0.1228], ["P", 0.375, 0.875, 0.1228], ["P", 0.625, 0.125, 0.1228], ["P", 0.875, 0.375, 0.1228], ["P", 0.625, 0.625, 0.1228], ["P", 0.875, 0.875, 0.1228], ["In", 0.9979, 0.0031, 0.0821], ["In", 0.2476, 0.2537, 0.0809], ["In", 0.0006, 0.4962, 0.0822], ["In", 0.2509, 0.7496, 0.0836], ["In", 0.5066, 0.9974, 0.081], ["In", 0.751, 0.2478, 0.0813], ["In", 0.4946, 0.5026, 0.0823], ["In", 0.7442, 0.7569, 0.0824], ["P", 0.1161, 0.3702, 0.0393], ["P", 0.3805, 0.1307, 0.0405], ["P", 0.1243, 0.872, 0.0434], ["P", 0.3672, 0.624, 0.0414], ["P", 0.6211, 0.3781, 0.0418], ["P", 0.8806, 0.1288, 0.0399], ["P", 0.6442, 0.8907, 0.0388], ["P", 0.8739, 0.6282, 0.0437], ["In", 0.9968, 0.2512, 0.9921], ["In", 0.2569, 0.9925, 0.0064], ["In", 0.0147, 0.7309, 0.0038], ["In", 0.2183, 0.5179, 0.0016], ["In", 0.5227, 0.2377, 0.0006], ["In", 0.8161, 0.0016, 0.9867], ["In", 0.5022, 0.7587, 0.0117], ["In", 0.7479, 0.5076, 0.0049], ["O", 0.0962, 0.0114, 0.6031], ["O", 0.1914, 0.4157, 0.699], ["B", 0.3949, 0.0928, 0.848], ["O", 0.3057, 0.492, 0.8161], ["B", 0.178, 0.5252, 0.5471], ["O", 0.4477, 0.5945, 0.6914], ["O", 0.0538, 0.0171, 0.4552], ["O", 0.8642, 0.3139, 0.9168], ["O", 0.9525, 0.0967, 0.9593], ["O", 0.6456, 0.1378, 0.4296], ["O", 0.013, 0.5041, 0.6983], ["O", 0.1883, 0.7698, 0.5729], ["O", 0.4162, 0.019, 0.876], ["B", 0.5182, 0.9313, 0.7783], ["B", 0.2246, 0.9183, 0.7417], ["O", 0.821, 0.4091, 0.5041], ["O", 0.2323, 0.9448, 0.7049], ["B", 0.6083, 0.0353, 0.9588], ["B", 0.3762, 0.3742, 0.946], ["B", 0.7762, 0.143, 0.5226], ["B", 0.8052, 0.4209, 0.6331], ["B", 0.8125, 0.9929, 0.6937], ["B", 0.2841, 0.1405, 0.6307], ["O", 0.9718, 0.5352, 0.839], ["O", 0.5771, 0.8909, 0.7483], ["B", 0.4642, 0.2715, 0.4704], ["O", 0.4823, 0.5991, 0.4833], ["B", 0.8288, 0.0031, 0.5699], ["B", 0.727, 0.8638, 0.6039], ["B", 0.9877, 0.314, 0.4469], ["O", 0.1971, 0.1659, 0.4513], ["O", 0.5553, 0.5754, 0.6377], ["O", 0.8375, 0.5699, 0.7168], ["B", 0.5512, 0.58, 0.6754], ["B", 0.9027, 0.5217, 0.6893], ["O", 0.2997, 0.4565, 0.4341], ["B", 0.0118, 0.69, 0.7613], ["B", 0.472, 0.7754, 0.5382], ["B", 0.7255, 0.5983, 0.7197], ["O", 0.2891, 0.2655, 0.555], ["O", 0.1784, 0.1818, 0.623], ["O", 0.1189, 0.5017, 0.5782], ["B", 0.9919, 0.8652, 0.9385], ["B", 0.3321, 0.5704, 0.8418], ["O", 0.9127, 0.3625, 0.4232], ["O", 0.4225, 0.9903, 0.7711], ["B", 0.4066, 0.6727, 0.4681], ["B", 0.6241, 0.8277, 0.827], ["O", 0.9021, 0.5463, 0.9015], ["O", 0.4948, 0.017, 0.9507], ["O", 0.9438, 0.666, 0.7906], ["O", 0.7342, 0.1392, 0.4875], ["B", 0.0985, 0.9049, 0.4601], ["O", 0.116, 0.6407, 0.7581], ["B", 0.6386, 0.1563, 0.4674], ["O", 0.3167, 0.0713, 0.8213], ["O", 0.7595, 0.6782, 0.8813], ["B", 0.3833, 0.2828, 0.5319], ["B", 0.2416, 0.5506, 0.442], ["B", 0.1068, 0.4657, 0.6796], ["O", 0.8443, 0.2285, 0.5344], ["O", 0.377, 0.1788, 0.6116], ["O", 0.7056, 0.8047, 0.5723], ["O", 0.2256, 0.0012, 0.7686], ["B", 0.0539, 0.7711, 0.8801], ["O", 0.0065, 0.1409, 0.7249], ["O", 0.9592, 0.2525, 0.6729], ["O", 0.2591, 0.6582, 0.8458], ["B", 0.1095, 0.5468, 0.6132], ["O", 0.443, 0.7526, 0.7336], ["O", 0.1206, 0.6311, 0.9752], ["B", 0.2002, 0.3733, 0.7341], ["B", 0.0578, 0.0482, 0.9579], ["O", 0.4316, 0.7804, 0.457], ["B", 0.393, 0.6631, 0.7155], ["O", 0.344, 0.4145, 0.9778], ["B", 0.1126, 0.19, 0.7258], ["B", 0.9757, 0.6438, 0.8265], ["O", 0.6819, 0.8217, 0.6361], ["O", 0.145, 0.0973, 0.9771], ["O", 0.8035, 0.831, 0.757], ["O", 0.4873, 0.3254, 0.944], ["O", 0.5147, 0.9634, 0.4608], ["O", 0.9408, 0.9894, 0.5623], ["B", 0.3223, 0.0213, 0.7881], ["B", 0.0169, 0.9432, 0.5868], ["B", 0.8911, 0.8365, 0.7324], ["O", 0.7879, 0.9608, 0.6031], ["B", 0.4413, 0.2927, 0.8329], ["O", 0.6909, 0.6644, 0.7488], ["B", 0.7264, 0.4324, 0.4831], ["B", 0.5925, 0.5799, 0.4705], ["B", 0.6459, 0.544, 0.6162], ["O", 0.6897, 0.7602, 0.8057], ["B", 0.0973, 0.7512, 0.5954], ["O", 0.4531, 0.3033, 0.4341], ["O", 0.3877, 0.8791, 0.9833], ["O", 0.2664, 0.6009, 0.5461], ["O", 0.4247, 0.5634, 0.8653], ["O", 0.1664, 0.7927, 0.8834], ["O", 0.9811, 0.1737, 0.6127], ["B", 0.6635, 0.7404, 0.8893], ["O", 0.4713, 0.2605, 0.5569], ["O", 0.7066, 0.9593, 0.6842], ["O", 0.3568, 0.7777, 0.54], ["O", 0.0736, 0.9474, 0.939], ["O", 0.6666, 0.529, 0.4936], ["O", 0.2794, 0.4159, 0.7573], ["O", 0.8418, 0.3737, 0.9794], ["O", 0.6895, 0.3707, 0.4544], ["B", 0.5325, 0.8177, 0.7231], ["O", 0.9819, 0.7661, 0.7343], ["O", 0.4992, 0.3806, 0.849], ["O", 0.0613, 0.3861, 0.4652], ["O", 0.7637, 0.606, 0.9428], ["B", 0.963, 0.4925, 0.8738], ["O", 0.0139, 0.8308, 0.5955], ["O", 0.6493, 0.5593, 0.6947], ["O", 0.5558, 0.4703, 0.9037], ["B", 0.7985, 0.3481, 0.9453], ["O", 0.3757, 0.3071, 0.8021], ["O", 0.8426, 0.717, 0.4598], ["B", 0.5789, 0.3836, 0.9275], ["O", 0.017, 0.8233, 0.4663], ["O", 0.3431, 0.8378, 0.8568], ["O", 0.1993, 0.1465, 0.7054], ["O", 0.856, 0.324, 0.6209], ["O", 0.3114, 0.3723, 0.9135], ["O", 0.6898, 0.9586, 0.9508], ["O", 0.6391, 0.1327, 0.9771], ["O", 0.8381, 0.1046, 0.6897], ["O", 0.2067, 0.8815, 0.4544], ["B", 0.2711, 0.7134, 0.5541], ["O", 0.9812, 0.794, 0.9088], ["O", 0.9225, 0.8491, 0.969], ["O", 0.8607, 0.4968, 0.6552], ["O", 0.2158, 0.8104, 0.7535], ["B", 0.3779, 0.2325, 0.5788], ["B", 0.9094, 0.8062, 0.4518], ["B", 0.4903, 0.4705, 0.8718], ["B", 0.6604, 0.6601, 0.9497], ["B", 0.49, 0.8655, 0.4766], ["O", 0.6844, 0.6121, 0.5887], ["B", 0.8835, 0.3288, 0.5212], ["O", 0.2825, 0.6408, 0.7231], ["O", 0.7573, 0.0545, 0.546], ["O", 0.1197, 0.4749, 0.6421], ["O", 0.5253, 0.8389, 0.512], ["B", 0.7309, 0.7518, 0.7703], ["O", 0.9969, 0.3512, 0.5265], ["O", 0.0146, 0.3946, 0.8832], ["B", 0.9814, 0.3396, 0.9157], ["O", 0.5437, 0.1993, 0.4841], ["O", 0.8931, 0.9178, 0.7057], ["O", 0.22, 0.21, 0.8792], ["O", 0.6151, 0.6365, 0.9832], ["O", 0.0866, 0.6593, 0.6183], ["O", 0.6131, 0.7286, 0.9237], ["B", 0.0846, 0.1232, 0.6127], ["O", 0.6818, 0.3607, 0.9409], ["B", 0.0697, 0.4033, 0.5031], ["O", 0.0098, 0.7317, 0.8478], ["B", 0.3829, 0.9117, 0.8831], ["B", 0.9351, 0.1643, 0.6965], ["O", 0.3012, 0.0612, 0.6574], ["O", 0.154, 0.4745, 0.5138], ["O", 0.5303, 0.7092, 0.5626], ["O", 0.0549, 0.3184, 0.9426], ["O", 0.6111, 0.6024, 0.4335], ["B", 0.2577, 0.2886, 0.8972], ["O", 0.6991, 0.4424, 0.6212], ["O", 0.5562, 0.913, 0.8135], ["O", 0.1308, 0.2863, 0.7454], ["O", 0.4574, 0.1905, 0.8491], ["B", 0.6573, 0.8657, 0.6699], ["B", 0.4273, 0.9232, 0.95], ["O", 0.3878, 0.8729, 0.9188], ["B", 0.3203, 0.4043, 0.7921], ["O", 0.575, 0.8065, 0.6883], ["O", 0.3827, 0.3077, 0.4956], ["B", 0.2061, 0.6991, 0.7439], ["B", 0.6396, 0.7087, 0.5743], ["O", 0.1418, 0.5923, 0.4275], ["O", 0.9948, 0.1993, 0.4506], ["O", 0.6149, 0.8112, 0.8646], ["B", 0.2575, 0.762, 0.8623], ["O", 0.8685, 0.8761, 0.4236], ["B", 0.2414, 0.0506, 0.6897], ["B", 0.0913, 0.1313, 0.4539], ["O", 0.2968, 0.6415, 0.4604], ["B", 0.9329, 0.2523, 0.6355], ["B", 0.8117, 0.6122, 0.9073]]}, "definitions": "The barrier for holes is the channel's valence edge less the insulator's, and that for electrons is the insulator's conduction edge less the channel's. By our own rule, the glass's valence edge passes over one filled level for every 20 anions, which in oxides usually puts it 0.2 to 0.7 eV under the highest, and with nitrogen can put it further. Its conduction edge passes over up to as many empty levels that are spread over fewer than ten atoms.", "run_times": ["r²SCAN and HSE06 on the channel's crystal in our DFT code (8 atoms): 28 s on 16 vCPUs (AMD EPYC).", "melt, quench and vibrations of the glass with PET-MAD, 6 runs (130 atoms): 1,594 to 1,760 s each on 4 vCPUs (Intel Xeon).", "r²SCAN relaxation of the glass in our DFT code, 6 runs (130 atoms): 505 to 1,236 s each on 16 vCPUs (AMD EPYC, Intel Xeon).", "levels of the glass in our DFT code, once with HSE06 and twice with dielectric-dependent PBE0, 6 runs (130 atoms): 222 to 370 s each on 16 vCPUs (AMD EPYC, Intel Xeon).", "melt and quench of the insulator on the channel with PET-MAD, 10 runs (280 atoms): 940 to 2,915 s each on 16 vCPUs (AMD EPYC, Intel Xeon).", "r²SCAN relaxation of the stack in our DFT code, 10 runs (280 atoms): 222 to 887 s each on 16 vCPUs (AMD EPYC, Intel Xeon)."]}